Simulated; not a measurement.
{"formula": "Rb2Hf3OF12", "space_group": "R-3m", "property": "spin–orbit splittings at the band edges", "method": {"name": "r²SCAN with spin–orbit coupling", "program": "dft", "known_error": "In our tests on 11 semiconductors with no atom heavier than tellurium, r²SCAN's split-off energies were typically 5% under the measured ones (in Carrier and Wei, arXiv:cond-mat/0403409), while its gaps are usually too narrow, and its spin splittings have had only one test against measurement (Sakano et al., arXiv:1205.3005)."}, "notes": ["The bands, and so the gap, were made self-consistent with spin–orbit coupling, with no atom moved.", "The crystal has an inversion, which with time reversal keeps every level twofold, so no band's spins are split.", "Coordinates of k are in the reciprocal axes of the conventional cell.", "The remaining notes are on the crystal's structure and ground state.", "The gap of a halide in r²SCAN is typically 25 to 35% too narrow, by our tests."], "values": {"r²SCAN_gap_without_the_coupling_eV": 7.03, "r²SCAN_gap_with_the_coupling_eV": 6.99, "valence_top_at": "near k = (0.17, 0.04, 1.37)", "conduction_bottom_at": "zone-boundary point k = (0, 0, 1.5)", "valence_spin_splitting_meV": 0, "valence_spin_splitting_coefficient_α_eV_Å": 0, "conduction_spin_splitting_meV": 0, "conduction_spin_splitting_coefficient_α_eV_Å": 0}, "structure": {"cell": {"a": 7.692, "c": 29.828}, "sites": [["Rb", "3a", 0, 0, 0], ["Rb", "3b", 0, 0, 0.5], ["Rb", "6c", 0, 0, 0.1376], ["Hf", "18h", 0.151, 0.849, 0.2734], ["O", "6c", 0, 0, 0.2878], ["F", "18f", 0.3515, 0, 0], ["F", "18h", 0.1119, 0.8881, 0.5951], ["F", "18h", 0.1442, 0.8558, 0.2071], ["F", "18h", 0.1635, 0.8365, 0.9261]], "relaxed_in": "r²SCAN", "starting_structure": "a measured one from the Crystallography Open Database"}, "ground_state": {"method": "r²SCAN", "program": "dft", "energy_above_hull_meV_per_atom": 0, "magnetic_order": "none"}, "notes_on_the_results": {"notes": ["Without the coupling, neither edge is a threefold level that lies clear of the other bands, so no split-off energy is given."]}, "run_times": {"this_property": ["r²SCAN+SOC single point with band energies (36 atoms, 25 k-points, with a search for the band edges over many further k-points): 36 s on 16 vCPUs (AMD EPYC)."]}}